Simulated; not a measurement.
{"formula": "Y3Mg2RhIr2In", "space_group": "Amm2", "property": "surface energy and work function", "of": {"face": "(0 1 0)", "termination": "Y, with Ir at 0.46 Å beneath it as cut"}, "method": {"name": "r²SCAN on a slab", "program": "dft", "known_error": "In our r²SCAN tests, work functions were 0.2 eV too low on average and up to 0.7 (37 faces of 16 crystals), and five elements' mean surface energies within 21% of measurement; compounds' are untested."}, "notes": ["The surface stress is rough: in our test on one face of a metal, it went from 0.8 to 1.9 N/m with the mesh and the thickness.", "The cut breaks 13.6 Y–Ir (2.98 Å), 13.6 Y–Mg (3.21 Å) and 6.8 Mg–Ir (2.81 Å) bonds per nm², for the two new faces together.", "The slab is bare and stoichiometric. A learned potential (PET-OMat) chose its cut and starting positions, from which r²SCAN relaxed it. A reconstruction may have been missed, and no other thickness was tried.", "The values leave out spin–orbit coupling."], "structure": {"cell": {"a": 3.998, "b": 12.688, "c": 7.356}, "sites": [["Y", "2a", 0, 0, 0], ["Y", "4d", 0, 0.2049, 0.3776], ["Mg", "4e", 0.5, 0.1231, 0.7096], ["Rh", "2a", 0, 0, 0.5874], ["Ir", "4e", 0.5, 0.1683, 0.0824], ["In", "2b", 0.5, 0, 0.3387]], "relaxed_in": "r²SCAN", "starting_structure": "a calculated one from the Open Quantum Materials Database", "slab": {"atoms": 18, "thickness_A": 12.7, "surface_cell": {"a": 4.0, "b": 7.36, "gamma": 90.0}}}, "values": {"surface_energy_J_per_m2": 1.33, "work_function_eV": 3.08, "tensile_surface_stress_averaged_over_directions_N_per_m": 0.6, "outer_atoms_move_out_from_slab_middle_A": {"Y": -0.13}}, "ground_state": {"method": "r²SCAN", "program": "dft", "energy_above_hull_meV_per_atom": 24, "magnetic_order": "none"}, "notes_on_the_results": {"notes": ["Another cut of this face gives 1.28 J/m², as the mean of its two sides."]}, "run_times": {"this_property": ["The learned potential PET-OMat, first guess at the structure, which DFT may not use (9 atoms): 11 s on 4 vCPUs (AMD EPYC).", "The learned potential PET-OMat, screening and relaxations of candidate slabs, 4 runs (at most 112 atoms): from 42 s (1 face) to 3.2 min (12 faces) on 16 vCPUs, summing to 5.4 min.", "r²SCAN relaxation in a fixed cell, 7 runs (cell with vacuum): from 18 s (18 atoms, 50 k-points, 4 steps) to 4.6 min (54 atoms, 20 k-points, 6 steps) on 16 vCPUs, summing to 8.7 min.", "r²SCAN single point, 12 runs: from 22 s (9 atoms, 1,232 k-points) to 4.6 min (54 atoms, 42 k-points, cell with vacuum) on 16 vCPUs, summing to 13 min.", "Together these used 7.3 vCPU-hours.", "These runs were for 7 cuts of its faces together."]}}